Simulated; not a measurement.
{"formula": "RbNaCo2Cl6", "space_group": "C2/c", "property": "electric field gradients and quadrupole couplings", "method": {"name": "r²SCAN+U+rVV10 (U = 2.3 eV on Co)", "program": "dft", "known_error": "In our tests on 74 crystals, none a known magnet or with a U, 83 quadrupole couplings lay typically 10% from the measured ones, but small ones can be far off, and in four salts with nearly degenerate d orbitals Fe's Mössbauer splittings were mostly 1.6 to 3 times too large."}, "notes": ["The gradients are for atoms at rest. Vzz is the tensor's principal value of largest size. A coupling is the size of eQVzz/h, for the isotope's tabulated quadrupole moment Q (Stone, IAEA, INDC(NDS)-0833, 2021). A site's number counts its element's sites in the structure's order.", "The gradients are those of the magnetic state, whose order, uneven filling of the orbitals or slight distortion can give a site a gradient or an asymmetry that the structure's symmetry forbids. Where it makes a site's atoms differ, the largest is given. An NQR line leaves out the hyperfine field of that order, which would split it.", "The remaining notes are on the crystal's structure and ground state.", "In our tests on five chlorides and bromides, the gap in r²SCAN with a U was up to 1.5 eV too narrow.", "r²SCAN+U+rVV10 can choose the wrong magnetic order, or give one to a crystal that really has none."], "caution": "The crystal's structure or ground state is in some doubt; see the notes after the results.", "values": {"sites": {"Rb": {"Vzz_1e21_V_per_m2": -1.47, "asymmetry": 0.47, "isotope": "87Rb", "quadrupole_coupling_size_MHz": 4.76, "highest_NQR_line_MHz": 2.47}, "Na": {"Vzz_1e21_V_per_m2": -1.26, "asymmetry": 0.47, "isotope": "23Na", "quadrupole_coupling_size_MHz": 3.16, "highest_NQR_line_MHz": 1.64}, "Co": {"Vzz_1e21_V_per_m2": 5.75, "asymmetry": 0.2, "isotope": "59Co", "quadrupole_coupling_size_MHz": 58.4, "highest_NQR_line_MHz": 12.5}, "Cl1": {"Vzz_1e21_V_per_m2": 8.45, "asymmetry": 0.23, "Vzz_axis": "towards a neighbouring Co", "isotope": "35Cl", "quadrupole_coupling_size_MHz": 16.7, "highest_NQR_line_MHz": 8.43}, "Cl2": {"Vzz_1e21_V_per_m2": 9.42, "asymmetry": 0.13, "Vzz_axis": "towards a neighbouring Co", "isotope": "35Cl", "quadrupole_coupling_size_MHz": 18.6, "highest_NQR_line_MHz": 9.33}, "Cl3": {"Vzz_1e21_V_per_m2": -9.78, "asymmetry": 0.52, "Vzz_axis": "at 90° to its shortest bond (to Co)", "isotope": "35Cl", "quadrupole_coupling_size_MHz": 19.3, "highest_NQR_line_MHz": 10.1}}}, "structure": {"cell": {"a": 14.459, "b": 11.48, "c": 6.055, "beta": 96.75}, "sites": [["Rb", "4e", 0, 0.1294, 0.25], ["Na", "4e", 0, 0.6093, 0.25], ["Co", "8f", 0.2493, 0.4252, 0.0791], ["Cl", "8f", 0.1024, 0.3879, 0.1568], ["Cl", "8f", 0.1129, 0.144, 0.7633], ["Cl", "8f", 0.2579, 0.3843, 0.7064]], "relaxed_in": "r²SCAN+U+rVV10 (U = 2.3 eV on Co)", "starting_structure": "a calculated one from the Alexandria database"}, "ground_state": {"method": "r²SCAN+U+rVV10", "program": "dft", "energy_above_hull_meV_per_atom": 76, "magnetic_order": "antiferromagnetic"}, "notes_on_the_results": {"notes": ["By Löwdin's projections, Cl1's p orbital along the axis of Vzz holds 1.80 electrons, and the two across it 1.94 each on average; Cl2's p orbital along the axis of Vzz holds 1.79 electrons, and the two across it 1.95 each on average; Cl3's p orbital along the axis of Vzz holds 1.96 electrons, and the two across it 1.82 each on average. These counts move charge from anions to cations, so they compare only between sites with like neighbours, and to about 0.03 electron. In our tests an imbalance of under 0.2 electron followed the gradient poorly.", "The remaining notes are on the crystal's structure and ground state.", "The crystal's relaxation moved far from the starting structure.", "The electrons with a U may settle in several states, and this is the lowest that a search found in this cell."]}, "run_times": {"this_property": ["r²SCAN+U+rVV10 single point with electric field gradients (20 atoms, 80 k-points, spin-polarised): 96 s on 16 vCPUs (Intel Xeon).", "r²SCAN+U+rVV10 single point (20 atoms, 80 k-points, spin-polarised): 1.9 min on 16 vCPUs (Intel Xeon).", "Together these used 55 vCPU-minutes."]}}